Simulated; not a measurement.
{"material": "amorphous Nb₆₁Zr₃₉ oxide", "family": "optical oxide films and glasses", "design": {"base": "Nb", "second": "Zr", "second_percent": 39, "third": null, "third_percent": 0, "fourth": null, "fourth_percent": 0}, "nominal_atomic_percent": {"Nb": 18.46, "O": 69.74, "Zr": 11.8}, "method": "One cell of this glass, which learned potentials quenched from the melt and DFT then relaxed. One cell's values scatter about the glass's. Springs kept the hot anions from pairing. So fast a quench leaves more disorder than a real glass has, and the composition may really crystallise or unmix. VASP then calculated the cells in r²SCAN+rVV10 at one k-point, without spin. A cell counts as relaxed if no force is over 0.15 eV/Å. A learned potential proposes how the ions follow a strain or a field, and directions in which it slides are pinned. That can leave one cell's modulus a fifth too high. The moduli are Voigt's averages, an upper bound. Neighbours are counted within 1.32 times the cation's usual distance to its three nearest anions, and their means are over the cations. The mean bond length averages each kind of bond's median. The formation energy is from the elements' crystals and molecules, whose runs had their own cutoff and k-meshes, with no correction. The electrons' responses are plain r²SCAN's. The spectrum is of independent electrons on a finer mesh, with the empty bands raised by HSE06's shift. Tauc's line is fitted where α is 30,000 to 200,000 per cm, and no gap is given where it ends well below the cells' lowest transitions. The index is at 633 nm, from ε∞ in a finite field, with that spectrum's dispersion.", "check_against_measurements": {"summary": "Against measurements on dense films and bulk glasses of oxides and oxynitrides, this method's mean error, and its root-mean-square error in a change, were: density 1% low and 5% (45 cases); Young's modulus 18% low and 21% (29 cases); index 1% high and 3% (34 cases); dielectric constant κ 3% low and 37% (76 cases); Tauc gap 13% low and 23% (31 cases, and 1 with no value). Over amorphous materials of all sorts, they were 1% high and 2% for 50 bond lengths, and 1% high and 13% for 53 coordination numbers. No formation energy or thermal conductivity was compared.", "properties": {"density": {"bar": "met", "least_change_taken_as_resolved": "12%"}, "Young's modulus": {"bar": "missed, with an error in a change of 21% (23% among films), against a bar of 11% and 64% for predicting no change", "least_change_taken_as_resolved": "26%"}, "refractive index": {"bar": "missed, with an error in a change of 4.1% among films, against a bar of 3.5% and 19% for predicting no change", "least_change_taken_as_resolved": "7%"}, "dielectric constant κ": {"bar": "missed, with an error in a change of 37% (45% among films), against a bar of 15% and 90% for predicting no change", "least_change_taken_as_resolved": "57%"}, "Tauc gap": {"bar": "missed, with an error in a change of 23%, against a bar of 9% and 39% for predicting no change", "least_change_taken_as_resolved": "26%"}, "mean bond length": {"bar": "missed, with an error in a change of 2.7% among films, against a bar of 2% and 22% for predicting no change", "least_change_taken_as_resolved": "4%"}, "mean coordination number": {"bar": "missed, with an error in a change of 13% (15% among films), against a bar of 10% and 69% for predicting no change", "least_change_taken_as_resolved": "17%"}}}, "known_limit": "In the comparison with measurements, five of nine films with much La or Zr had a calculated κ of 1.6 to 1.8 times the measured one, though two of LaLuO₃ had a third too little. So a rise in κ that comes from adding either may not be real.", "atoms_in_the_cell": {"Nb": 18, "O": 67, "Zr": 11}, "density_g_per_cm3": 4.984, "youngs_modulus_gpa": 87.897, "mean_coordination": 6.103, "mean_bond_length_angstrom": 2.043, "formation_energy_ev_per_atom": -3.141, "static_dielectric_constant": 24.26, "refractive_index": 2.238, "tauc_gap_ev": 4.283, "bulk_modulus_gpa": 86.591, "shear_modulus_gpa": 33.024, "electronic_dielectric_constant": 4.773, "hse06_gap_between_levels_at_gamma_ev": 4.037, "failures": [], "structure_from_the_learned_potential": {"cubic_cell_side_angstrom": 10.758, "positions_angstrom": {"Nb": [[4.474, 1.087, 5.906], [6.254, 3.73, 1.383], [0.958, 6.291, 6.681], [4.453, 9.206, 3.157], [8.736, 5.996, 10.101], [5.092, 10.211, 0.16], [7.104, 3.974, 5.031], [10.517, 3.316, 3.859], [3.75, 4.005, 7.337], [3.689, 4.661, 0.198], [2.598, 1.487, 9.114], [3.476, 3.03, 3.509], [0.337, 3.202, 0.229], [6.336, 6.192, 7.107], [8.507, 0.502, 10.144], [1.995, 6.246, 3.337], [6.285, 9.14, 6.068], [9.792, 10.479, 2.734]], "O": [[6.978, 5.895, 8.888], [5.415, 10.611, 2.129], [1.87, 2.154, 0.043], [7.832, 7.281, 0.313], [7.891, 10.127, 5.934], [10.606, 2.487, 5.551], [1.945, 4.697, 1.02], [2.514, 8.769, 7.285], [3.893, 3.058, 5.583], [6.001, 4.16, 3.309], [6.983, 10.143, 10.582], [1.258, 8.437, 10.38], [1.831, 10.629, 9.127], [8.895, 4.307, 8.92], [7.784, 4.759, 6.553], [3.973, 1.904, 7.702], [4.586, 8.853, 9.789], [1.395, 2.353, 7.952], [5.077, 5.481, 1.335], [2.379, 4.997, 6.439], [1.626, 6.69, 8.412], [0.681, 0.043, 1.832], [4.586, 1.561, 3.855], [2.567, 9.473, 3.641], [10.069, 5.397, 0.574], [4.31, 0.904, 10.196], [5.377, 3.615, 10.384], [5.768, 8.096, 2.162], [7.414, 7.499, 6.297], [9.561, 10.029, 9.203], [5.209, 8.038, 4.674], [4.051, 3.183, 1.699], [5.403, 8.013, 7.452], [2.901, 0.265, 5.74], [3.231, 3.872, 9.185], [9.879, 8.675, 2.157], [0.648, 4.39, 9.505], [10.034, 7.088, 9.324], [7.425, 6.459, 3.293], [10.424, 5.06, 6.769], [0.092, 8.03, 6.7], [1.634, 7.236, 4.912], [8.998, 1.833, 7.424], [0.575, 4.996, 3.868], [3.223, 6.385, 10.306], [5.466, 10.345, 4.618], [5.686, 3.896, 7.486], [0.323, 10.499, 6.919], [10.012, 2.112, 9.956], [1.192, 7.069, 1.839], [7.655, 4.386, 0.384], [5.443, 10.594, 7.039], [6.685, 2.143, 5.241], [5.713, 5.449, 5.344], [3.513, 9.467, 1.271], [8.7, 3.943, 4.048], [4.369, 5.891, 7.749], [6.816, 2.05, 1.892], [3.423, 4.995, 3.69], [3.568, 7.307, 2.924], [7.293, 1.772, 9.495], [8.935, 1.184, 3.886], [10.688, 10.146, 4.442], [8.988, 0.597, 1.141], [7.806, 9.836, 3.058], [10.386, 2.928, 1.999], [1.741, 2.561, 3.556]], "Zr": [[6.986, 3.637, 9.01], [10.338, 3.243, 7.816], [1.023, 6.306, 10.48], [7.844, 7.96, 2.175], [1.6, 9.115, 1.518], [1.54, 9.425, 5.547], [9.523, 0.615, 5.942], [3.645, 7.663, 8.524], [6.807, 0.831, 3.475], [0.438, 9.078, 8.501], [5.382, 6.263, 3.368]]}}, "structure_relaxed_by_dft": {"cubic_cell_side_angstrom": 10.768, "positions_angstrom": {"Nb": [[4.477, 1.089, 5.913], [6.26, 3.726, 1.392], [0.955, 6.308, 6.672], [4.453, 9.228, 3.167], [8.752, 5.974, 10.109], [5.089, 10.2, 0.171], [7.1, 3.976, 5.058], [10.513, 3.333, 3.876], [3.744, 4.006, 7.335], [3.694, 4.648, 0.2], [2.603, 1.482, 9.135], [3.474, 3.022, 3.505], [0.314, 3.226, 0.238], [6.343, 6.211, 7.12], [8.507, 0.504, 10.151], [2.002, 6.247, 3.332], [6.295, 9.155, 6.076], [9.817, 10.521, 2.735]], "O": [[6.984, 5.891, 8.897], [5.414, 10.625, 2.138], [1.86, 2.177, 0.03], [7.855, 7.259, 0.32], [7.894, 10.15, 5.918], [10.608, 2.497, 5.566], [1.944, 4.694, 1.02], [2.52, 8.771, 7.276], [3.899, 3.064, 5.575], [6.004, 4.168, 3.316], [6.991, 10.147, 10.625], [1.269, 8.453, 10.386], [1.823, 10.636, 9.121], [8.899, 4.299, 8.938], [7.801, 4.756, 6.572], [3.968, 1.911, 7.703], [4.594, 8.836, 9.809], [1.413, 2.366, 7.956], [5.076, 5.481, 1.334], [2.388, 5.019, 6.44], [1.627, 6.706, 8.412], [0.712, 0.072, 1.86], [4.586, 1.553, 3.851], [2.591, 9.49, 3.657], [10.101, 5.348, 0.562], [4.308, 0.882, 10.198], [5.399, 3.635, 10.384], [5.763, 8.11, 2.145], [7.431, 7.517, 6.318], [9.551, 10.032, 9.207], [5.23, 8.047, 4.671], [4.068, 3.175, 1.688], [5.391, 8.014, 7.434], [2.906, 0.265, 5.743], [3.248, 3.866, 9.193], [9.906, 8.717, 2.132], [0.657, 4.392, 9.492], [10.051, 7.084, 9.349], [7.427, 6.492, 3.294], [10.441, 5.064, 6.784], [0.082, 8.04, 6.707], [1.624, 7.249, 4.903], [9.005, 1.827, 7.452], [0.568, 5.007, 3.896], [3.219, 6.369, 10.308], [5.472, 10.358, 4.631], [5.687, 3.883, 7.464], [0.322, 10.509, 6.926], [10.011, 2.122, 9.974], [1.202, 7.062, 1.83], [7.666, 4.389, 0.408], [5.457, 10.61, 7.052], [6.689, 2.138, 5.25], [5.734, 5.468, 5.355], [3.514, 9.457, 1.285], [8.699, 3.953, 4.066], [4.374, 5.886, 7.758], [6.829, 2.048, 1.89], [3.417, 4.987, 3.682], [3.559, 7.316, 2.942], [7.278, 1.768, 9.521], [8.956, 1.201, 3.889], [10.694, 10.155, 4.446], [9.012, 0.603, 1.132], [7.823, 9.865, 3.053], [10.403, 2.925, 2.016], [1.735, 2.566, 3.579]], "Zr": [[6.986, 3.626, 8.996], [10.36, 3.25, 7.832], [1.033, 6.303, 10.468], [7.844, 7.996, 2.159], [1.578, 9.122, 1.511], [1.535, 9.431, 5.553], [9.534, 0.622, 5.953], [3.638, 7.666, 8.531], [6.811, 0.833, 3.482], [0.423, 9.087, 8.514], [5.391, 6.277, 3.363]]}}, "run_times": ["melt and quench on the learned potential PET-MAD-S 1.6 (with VASP's single points, to correct its pressure), 6 runs (96 to 99 atoms): 4,766 to 8,952 s each on 4 vCPUs (AMD EPYC).", "r²SCAN+rVV10 relaxation in VASP, 6 runs (96 to 99 atoms): 384 to 1,068 s each on 16 vCPUs (AMD EPYC, Intel Xeon).", "r²SCAN response to a field in VASP, 4 runs (96 to 99 atoms): 1,872 to 4,065 s each on 16 vCPUs (AMD EPYC, Intel Xeon).", "r²SCAN+rVV10 force constants in VASP, 4 runs (96 to 99 atoms): 506 to 781 s each on 16 vCPUs (AMD EPYC).", "r²SCAN+rVV10 elastic constants in VASP, 6 runs (96 to 99 atoms): 842 to 1,582 s each on 16 vCPUs (AMD EPYC, Intel Xeon).", "HSE06 levels in VASP, 4 runs (96 to 99 atoms): 172 to 294 s each on 16 vCPUs (AMD EPYC, Intel Xeon).", "r²SCAN optical spectrum in VASP, 4 runs (96 to 99 atoms): 687 to 1,257 s each on 16 vCPUs (AMD EPYC, Intel Xeon)."]}